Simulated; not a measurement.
{"formula": "C5H4N2O5Sr", "space_group": "P2_1/c", "property": "band gap", "method": {"name": "HSE06, without phonons or spin–orbit coupling, but for the values that name the coupling", "program": "dft", "known_error": "In our tests on crystals other than halides to which it gave 4 to 6 eV, HSE06 missed 14 measured band gaps by 0.4 eV on average, nearly always too narrow, and 28 edges of absorption by as much, either way."}, "notes": ["HSE06's band edges were sought on its k-mesh, at points where the ground state's bands lie at or near their edges, and where its own levels pointed to a narrower gap. So a place that symmetry doesn't fix is usually taken from those bands, and is only rough.", "Coordinates of k are in the reciprocal axes of the conventional cell."], "values": {"band_gap_eV": 4.75, "gap_type": "indirect", "valence_top_at": "Γ", "conduction_bottom_at": "near k = (0.19, 0, 0.25)", "least_direct_gap_eV": 4.79, "least_direct_gap_at": "Γ", "band_gap_with_spin_orbit_eV": 4.75}, "structure": {"cell": {"a": 9.19, "b": 11.991, "c": 6.075, "beta": 98.57}, "sites": [["Sr", "4e", 0.0082, 0.1212, 0.2341], ["C", "4e", 0.1854, 0.1299, 0.7652], ["C", "4e", 0.2843, 0.5116, 0.6947], ["C", "4e", 0.3474, 0.1272, 0.778], ["C", "4e", 0.4202, 0.5779, 0.7011], ["C", "4e", 0.436, 0.0388, 0.7393], ["O", "4e", 0.1145, 0.0571, 0.6433], ["O", "4e", 0.1295, 0.2008, 0.8811], ["O", "4e", 0.1486, 0.708, 0.9702], ["O", "4e", 0.1609, 0.5563, 0.6168], ["O", "4e", 0.2946, 0.086, 0.2663], ["N", "4e", 0.42, 0.6852, 0.6348], ["N", "4e", 0.4387, 0.2123, 0.8541], ["H", "4e", 0.1515, 0.6567, 0.8458], ["H", "4e", 0.2487, 0.7374, 0.0161], ["H", "4e", 0.401, 0.5436, 0.1838], ["H", "4e", 0.4065, 0.2063, 0.3678]], "relaxed_in": "r²SCAN+rVV10", "starting_structure": "a measured one from the Crystallography Open Database"}, "ground_state": {"method": "r²SCAN+rVV10", "program": "dft", "energy_above_hull_meV_per_atom": 150, "band_gap_eV": 3.85, "magnetic_order": "none"}, "notes_on_the_results": {"notes": ["Spin–orbit coupling doesn't change the gap in r²SCAN on this structure, and so is taken not to change HSE06's."]}, "run_times": {"this_property": ["HSE06 single point with band energies (68 atoms, 12 k-points, bands at 7 k-points): 32 s on 32 vCPUs (AMD EPYC).", "r²SCAN single point, 2 runs (68 atoms): 11 s (20 k-points) and 22 s (60 k-points) on 16 vCPUs (AMD EPYC).", "r²SCAN single point with band energies, 2 runs (68 atoms, 20 k-points): 17 s (bands at 21 k-points) and 34 s (bands at 64 k-points) on 16 vCPUs (AMD EPYC).", "r²SCAN+SOC single point with band energies (68 atoms, 20 k-points, with a search for the band edges over many further k-points): 42 s on 16 vCPUs (AMD EPYC).", "Together these used 51 vCPU-minutes.", "Of these, the runs added for a study of the band edges with spin–orbit coupling (methods run: r²SCAN, r²SCAN+SOC) used 34 vCPU-minutes.", "A calculation may also rest on runs that weren't added for it."]}}